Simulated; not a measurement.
{"formula": "Cu2CoSnSe4", "space_group": "I-4", "property": "electric field gradients and quadrupole couplings", "method": {"name": "r²SCAN", "program": "dft", "known_error": "In our tests on 74 crystals, none a known magnet or with a U, 83 quadrupole couplings lay typically 10% from the measured ones, but small ones can be far off, and in four salts with nearly degenerate d orbitals Fe's Mössbauer splittings were mostly 1.6 to 3 times too large."}, "notes": ["The gradients are for atoms at rest. Vzz is the tensor's principal value of largest size. A coupling is the size of eQVzz/h, for the isotope's tabulated quadrupole moment Q (Stone, IAEA, INDC(NDS)-0833, 2021). A site's number counts its element's sites in the structure's order.", "Spin–orbit coupling is left out, which can move the gradients at and beside Sn. In our tests it moved some heavy elements' by next to nothing, and Bi's in Bi₂Se₃ by over half.", "The gradients are those of the magnetic state, whose order, uneven filling of the orbitals or slight distortion can give a site a gradient or an asymmetry that the structure's symmetry forbids. Where it makes a site's atoms differ, the largest is given. An NQR line leaves out the hyperfine field of that order, which would split it.", "The remaining notes are on the crystal's structure and ground state.", "r²SCAN can choose the wrong magnetic order, or give one to a crystal that really has none."], "caution": "The crystal's structure or ground state is in some doubt; see the notes after the results.", "values": {"sites": {"Cu1": {"Vzz_1e21_V_per_m2": 0.196, "asymmetry": 0.3, "Vzz_axis": "at 51° to its shortest bond (to Se)", "isotope": "63Cu", "quadrupole_coupling_size_MHz": 1.04, "highest_NQR_line_MHz": 0.529}, "Cu2": {"Vzz_1e21_V_per_m2": 0.63, "asymmetry": 0.06, "Vzz_axis": "at 46° to its shortest bond (to Se)", "isotope": "63Cu", "quadrupole_coupling_size_MHz": 3.38, "highest_NQR_line_MHz": 1.69}, "Co": {"Vzz_1e21_V_per_m2": -0.84, "asymmetry": 0.07, "isotope": "59Co", "quadrupole_coupling_size_MHz": 8.57, "highest_NQR_line_MHz": 1.84}, "Sn": {"Vzz_1e21_V_per_m2": -0.6, "asymmetry": 0.1}, "Se": {"Vzz_1e21_V_per_m2": 24.7, "asymmetry": 0.08}}}, "structure": {"cell": {"a": 5.652, "c": 11.325}, "sites": [["Cu", "2a", 0, 0, 0], ["Cu", "2c", 0, 0.5, 0.25], ["Co", "2b", 0, 0, 0.5], ["Sn", "2d", 0, 0.5, 0.75], ["Se", "8g", 0.2354, 0.2633, 0.3824]], "relaxed_in": "r²SCAN", "starting_structure": "a calculated one from the Materials Project"}, "ground_state": {"method": "r²SCAN", "program": "dft", "energy_above_hull_meV_per_atom": 0, "magnetic_order": "antiferromagnetic"}, "notes_on_the_results": {"notes": ["By Löwdin's projections, Cu1's d orbitals hold 9.80 electrons, and dxy + dx²−y² − (dxz + dyz)/2 − dz² is −0.01, with z along the axis of Vzz; Cu2's d orbitals hold 9.80 electrons, and dxy + dx²−y² − (dxz + dyz)/2 − dz² is +0.03, with z along the axis of Vzz. These counts move charge from anions to cations, so they compare only between sites with like neighbours, and to about 0.03 electron. A positive imbalance makes Vzz more positive, but uneven p orbitals, which aren't counted, often outweigh it.", "The remaining notes are on the crystal's structure and ground state.", "Without a U, the gap in r²SCAN of a compound with moments on an open d shell can be several times too narrow."]}, "run_times": {"this_property": ["r²SCAN single point with electric field gradients (16 atoms, 120 k-points, spin-polarised): 2.2 min on 16 vCPUs (Intel Xeon).", "r²SCAN single point (16 atoms, 120 k-points, spin-polarised): 77 s on 16 vCPUs (Intel Xeon).", "Together these used 56 vCPU-minutes."]}}